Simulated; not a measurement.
{"formula": "TiW", "space_group": "P4/nmm", "property": "magnetic ground state among collinear orders", "method": {"name": "r²SCAN", "program": "dft", "known_error": "On metals with no moment on V to Ni or in an f shell in our tests, it told rightly whether a magnet has a net moment or is an antiferromagnet in 4 of 7, gave moments to 7 of 18 that have no magnetic order, and made weak magnets' moments several times too large. Its competing phases and elements may have used one too. Put on one zero, their energies agreed within 0.13 meV per atom in nine of ten, but about one magnetic run in fifty ended in another state."}, "notes": ["The moments are spins alone, and a site's is that within a sphere whose radius is about 0.4 of its atom's shortest bond.", "The values with spin–orbit coupling rest on a further run, with no atom moved and the spins started along c. All the others leave it out.", "The polarisation is averaged over about 0.1 eV.", "r²SCAN can give a metal moments that are too large, or that the real one lacks, and can choose the wrong order."], "caution": "Some of these results are doubtful; see the notes after them.", "structure": {"origin_choice": 2, "cell": {"a": 3.165, "c": 6.556}, "sites": [["Ti", "2c", 0.25, 0.25, 0.1406], ["W", "2c", 0.25, 0.25, 0.6156]], "relaxed_in": "r²SCAN", "starting_structure": "a calculated one from the Open Quantum Materials Database"}, "values": {"magnetic_order": "ferromagnetic", "kind_of_order_is_decided_in_this_method": true, "net_moment_μB_per_formula_unit": 0.73, "magnetisation_T": 0.26, "site_moments_μB": {"Ti": 0.56, "W": -0.05}, "spin_polarisation_at_fermi_level_percent": 33, "with_spin_orbit": {"sizes_of_spin_moments_μB": {"Ti": 0.55}, "net_spin_moment_μB_per_formula_unit": 0.72}, "without_it_on_the_same_k_points": {"sizes_of_spin_moments_μB": {"Ti": 0.56}, "net_spin_moment_μB_per_formula_unit": 0.72}, "list_of_orders": [{"order": "parallel spins", "energy_meV_per_magnetic_atom": 0}, {"order": "spins opposed in none of the Ti–Ti pairs at 2.90 Å, none at 3.16 Å and all at 5.22 Å", "energy_meV_per_magnetic_atom": 5.6}, {"order": "spins opposed in 1/4 of the Ti–Ti pairs at 2.90 Å, 1/4 at 3.16 Å and 3/4 at 5.22 Å (0.3 μB on Ti)", "energy_meV_per_magnetic_atom": 29}, {"order": "spins opposed in 1/4 of the Ti–Ti pairs at 2.90 Å, half at 3.16 Å and 3/4 at 5.22 Å (0.3 μB on Ti)", "energy_meV_per_magnetic_atom": 30}]}, "ground_state": {"method": "r²SCAN", "program": "dft", "energy_above_hull_meV_per_atom": 60}, "notes_on_the_results": {"notes": ["By their coarse meshes of k-points, the list's energies can be several meV off.", "Another structure of this formula, one from OQMD in space group Cmmm, lies 15 meV per atom below the crystal.", "This is the lowest state found from 12 collinear starts. The list's distances and energies, per Ti, are from rougher runs with fewer k-points, on the structure relaxed from parallel spins. With the two compared states relaxed and with the full k-points, the best other state lies 7.6 meV per Ti higher. The list leaves out further states, from +32 up."]}}